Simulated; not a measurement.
{"material": "RhSn on InP(001)", "family": "metallic compounds on III–V and II–VI semiconductors", "design": {"semiconductor": "InP", "face": "(001)", "contact": "RhSn"}, "name": "RhSn on InP(001)", "semiconductor": "InP", "semiconductor_face": "(001)", "contact": "RhSn", "contact_structure": "relaxed from COD 1538742", "contact_space_group": "P2_13", "spin": "none, so any magnetic order is left out", "terminating_element": null, "segregated_element": null, "method": "Periodic cells of alternating semiconductor and contact, each with two interfaces and its own orientation of the contact, which takes the strain. The learned potential PET-MAD chose each cell's endings and arrangement. Our DFT code then relaxed all but the semiconductor's middle in r²SCAN (PAW, 480 eV). A barrier joins r²SCAN's Fermi level to the bulk's HSE06 band edges through the electrostatic potential in that middle, with spin–orbit coupling in the valence edge. It and the interface energy are means of the cell's two interfaces. The interface energy is against the bulk semiconductor and the strained contact, whose strain energy is the learned potential's, at the chemical potentials given, which are in the middle of any range that is left free, and against the pure element for any added atoms. That with no reservoir has each cell at the potentials that favour it least, of those that the two crystals allow. A relaxation has settled once its forces are under 0.12 eV/Å and the next step promises under 0.03 eV, or once they are under 0.35 eV/Å and two steps have gained under 0.03 eV.", "check_against_measurements": {"summary": "This method failed its comparison with measurements on such contacts. Against 47 published barriers of cleanly laid contacts on III–V crystals, nearly all pure metals and two on an antimony-covered face, it was 0.30 eV off (root mean square), and 0.19 eV too low on average. The difference between two contacts on one crystal was 0.22 eV off, which is worse than the 0.17 eV of predicting none, though the difference between two semiconductors under one metal did beat that. These compounds, the ordered alloys and interface energies are unchecked. So these values are this method's, and aren't known to be a real contact's.", "properties": {}}, "notes": ["every interface is clean and at 0 K; the search lets the outer 3 to 4 Å of each crystal mix, which for a reactive metal can take up most or all of the contact, as that may be only 11 Å thick", "the search is short and can miss the lowest arrangement, and the barriers have no image lowering or band bending", "the k-mesh is shifted to leave out the zone's centre, so states at a band's very edge aren't sampled; a negative barrier means that the Fermi level lies in the band, and its size is rough", "VASP supplied the band edges' small steps from the k-mesh to the true extrema, and the spin–orbit shift"], "caution": "Some of these results are doubtful; see the notes after them.", "electron_barrier_eV": 0.33, "hole_barrier_eV": 1.01, "hse06_band_gap_eV": 1.34, "interface_energy_J_per_m2": 0.74, "interface_energy_with_no_reservoir_J_per_m2": 1.18, "values_are": "means over the cells", "cells_without_a_result": 0, "barrier_standard_error_eV": 0.1, "barrier_standard_error_is": "from the 0.14 eV by which such a contact's cells usually scatter", "chemical_potentials_against_the_elements_eV": {"In": -0.38, "P": -0.38, "Rh": -0.52, "Sn": -0.52}, "cells": [{"contact_face": "(110)", "contact_strains_percent": [-0.8, -6.5], "area_angstrom2": 104.6, "formula": "In48P54Rh48Sn40", "electron_barrier_eV": 0.37, "hole_barrier_eV": 0.97, "interface_energy_J_per_m2": 0.7, "rough_electron_barriers_at_the_semiconductors_upper_and_lower_faces_from_the_field_in_its_middle_eV": [0.56, 0.18], "k_mesh": [4, 2, 1], "largest_force_eV_per_angstrom": 0.059, "relaxation_settled": true, "thickest_mixed_layer_angstrom": 0.7, "contact_atoms": 88, "contact_atoms_over_3.6_angstrom_from_the_semiconductors": 51, "structure_from_the_learned_potential": {"lattice_angstrom": [[8.349, 0.0, 0.0], [0.0, 12.523, 0.0], [-2.361, 1.245, 39.239]], "species": ["Sn", "Sn", "Sn", "Sn", "Sn", "Sn", "Rh", "Rh", "Sn", "Sn", "Sn", "Rh", "Rh", "Rh", "Rh", "Rh", "Sn", "Rh", "Rh", "Rh", "Rh", "P", "P", "P", "Rh", "P", "P", "P", "In", "In", "In", "In", "In", "In", "P", "P", "P", "P", "P", "P", "In", "In", "In", "In", "In", "In", "P", "P", "P", "P", "P", "P", "In", "In", "In", "In", "In", "In", "P", "P", "P", "P", "P", "P", "In", "In", "In", "In", "In", "In", "P", "P", "P", "P", "P", "P", "In", "In", "In", "In", "In", "In", "P", "P", "P", "P", "P", "P", "In", "In", "In", "In", "In", "In", "P", "P", "P", "P", "P", "P", "In", "In", "In", "In", "In", "In", "P", "P", "P", "P", "P", "P", "In", "In", "In", "In", "In", "In", "P", "P", "Rh", "Rh", "P", "Sn", "P", "P", "P", "Sn", "Rh", "Rh", "Sn", "Rh", "Rh", "Rh", "Rh", "Rh", "Rh", "Sn", "Sn", "Rh", "Sn", "Rh", "Sn", "Sn", "Sn", "Sn", "Sn", "Sn", "Sn", "Sn", "Sn", "Rh", "Rh", "Rh", "Rh", "Rh", "Rh", "Rh", "Rh", "Rh", "Rh", "Rh", "Rh", "Sn", "Sn", "Sn", "Sn", "Sn", "Sn", "Sn", "Sn", "Sn", "Sn", "Sn", "Sn", "Rh", "Rh", "Rh", "Rh", "Rh", "Rh", "Rh", "Rh", "Rh", "Rh", "Rh", "Rh", "Sn", "Sn", "Sn"], "cartesian_positions_angstrom": [[8.221, 4.483, -16.152], [5.41, 8.642, -15.966], [2.645, 0.308, -15.929], [8.384, 7.662, -15.591], [2.572, 3.351, -15.469], [5.427, 11.893, -15.478], [7.424, 10.368, -14.891], [4.62, 1.812, -14.757], [8.308, 0.384, -14.612], [5.479, 4.276, -14.499], [2.684, 8.425, -13.71], [1.863, 10.878, -14.243], [4.639, 6.714, -14.08], [7.516, 5.786, -13.995], [4.737, 10.005, -13.766], [0.135, 8.392, -13.087], [0.499, 3.708, -13.01], [6.91, 1.954, -12.956], [3.148, 3.544, -12.848], [1.871, 6.088, -12.842], [2.568, 0.75, -12.855], [6.728, 9.749, -12.803], [3.264, 11.168, -12.471], [4.574, 1.806, -12.464], [0.098, 11.14, -12.229], [4.014, 5.58, -12.16], [8.122, 6.542, -11.914], [0.212, 0.846, -11.789], [5.994, 6.19, -10.45], [2.169, 2.042, -10.456], [1.898, 10.503, -10.358], [6.346, 2.036, -10.351], [2.046, 6.263, -10.245], [6.859, 10.53, -10.204], [6.228, 8.349, -8.979], [6.232, 4.141, -8.904], [2.047, 4.11, -8.894], [2.084, 8.395, -8.891], [6.261, 0.024, -8.8], [2.163, 12.553, -8.806], [4.186, 12.513, -7.32], [4.139, 4.153, -7.395], [4.182, 8.384, -7.413], [0.058, 12.556, -7.362], [-0.027, 4.16, -7.391], [-0.037, 8.321, -7.414], [4.18, 2.096, -5.892], [4.177, 6.27, -5.952], [4.182, 10.418, -5.89], [-0.005, 2.103, -5.892], [-0.004, 6.25, -5.93], [-0.004, 10.421, -5.936], [6.262, 10.436, -4.428], [6.262, 2.087, -4.428], [6.262, 6.262, -4.428], [2.087, 10.436, -4.428], [2.087, 2.087, -4.428], [2.087, 6.262, -4.428], [6.262, 0.0, -2.952], [6.262, 4.174, -2.952], [6.262, 8.349, -2.952], [2.087, 0.0, -2.952], [2.087, 4.174, -2.952], [2.087, 8.349, -2.952], [0.0, 8.349, -1.476], [0.0, 12.524, -1.476], [0.0, 4.174, -1.476], [4.174, 8.349, -1.476], [4.174, 12.524, -1.476], [4.174, 4.174, -1.476], [0.0, 10.436, 0.0], [0.0, 2.087, 0.0], [0.0, 6.262, 0.0], [4.174, 10.436, 0.0], [4.174, 2.087, 0.0], [4.174, 6.262, 0.0], [2.087, 6.262, 1.476], [2.087, 10.436, 1.476], [2.087, 2.087, 1.476], [6.262, 6.262, 1.476], [6.262, 10.436, 1.476], [6.262, 2.087, 1.476], [2.087, 8.349, 2.952], [2.087, 0.0, 2.952], [2.087, 4.174, 2.952], [6.262, 8.349, 2.952], [6.262, 0.0, 2.952], [6.262, 4.174, 2.952], [4.174, 4.174, 4.428], [4.174, 8.349, 4.428], [4.174, 12.524, 4.428], [0.0, 4.174, 4.428], [0.0, 8.349, 4.428], [0.0, 0.0, 4.428], [4.212, 6.267, 5.843], [4.168, 10.44, 5.952], [4.169, 2.064, 5.929], [0.008, 6.263, 5.904], [-0.018, 10.446, 5.914], [-0.01, 2.085, 5.902], [6.274, 2.027, 7.405], [6.241, 6.313, 7.352], [6.274, 10.464, 7.445], [2.055, 2.016, 7.398], [2.154, 6.273, 7.299], [2.047, 10.498, 7.427], [2.233, 4.174, 8.743], [2.078, 8.323, 8.786], [6.2, 4.195, 8.792], [6.379, 8.328, 8.914], [1.926, 12.526, 8.991], [6.27, 12.525, 8.991], [0.041, 4.625, 9.906], [4.188, 8.721, 10.135], [4.103, 0.432, 10.327], [0.147, 7.83, 10.447], [4.231, 4.057, 10.45], [8.227, 12.355, 10.732], [4.028, 10.73, 11.794], [0.205, 9.941, 11.929], [0.508, 5.674, 12.209], [3.944, 2.245, 12.291], [2.822, 6.045, 12.337], [1.417, 3.147, 12.465], [3.459, 8.177, 12.66], [6.072, 1.779, 12.822], [7.029, 4.711, 12.942], [6.152, 7.49, 12.84], [8.172, 1.154, 13.073], [2.159, 9.987, 13.055], [2.466, 0.16, 13.139], [4.844, 5.09, 13.124], [4.899, 9.87, 13.802], [7.799, 9.178, 13.994], [2.226, 4.997, 14.302], [4.853, 0.662, 14.431], [6.606, 3.207, 14.597], [6.856, 11.576, 14.329], [1.067, 7.314, 14.647], [3.786, 7.409, 14.9], [3.914, 3.118, 14.904], [1.0, 11.659, 15.108], [0.307, 1.63, 15.645], [3.002, 9.914, 15.672], [5.796, 5.697, 15.649], [0.221, 4.67, 16.058], [5.82, 8.837, 16.11], [2.995, 0.489, 16.321], [0.209, 9.806, 16.805], [3.013, 5.657, 16.867], [5.887, 1.393, 16.833], [7.771, 7.214, 16.786], [2.206, 3.072, 16.918], [5.048, 11.352, 16.83], [2.169, 8.036, 17.561], [4.974, 3.802, 17.502], [7.795, 12.194, 17.638], [4.967, 7.048, 17.98], [7.786, 2.904, 17.95], [2.201, 11.203, 18.032], [6.622, 9.507, 18.694], [1.061, 5.337, 18.725], [3.867, 1.176, 18.76], [4.013, 9.496, 18.736], [6.802, 5.343, 18.693], [1.241, 1.195, 18.78], [3.07, 3.668, 19.457], [5.839, 11.975, 19.412], [0.269, 7.819, 19.399], [2.974, 6.782, 20.044], [5.859, 2.606, 19.902], [0.287, 10.96, 19.938], [5.8, 7.72, 20.612], [0.305, 3.584, 20.652], [3.071, 11.904, 20.66], [4.996, 5.143, 20.634], [7.806, 0.99, 20.703], [2.228, 9.312, 20.716], [7.797, 5.972, 21.353], [2.196, 1.802, 21.347], [4.98, 10.115, 21.361], [2.205, 5.006, 21.927], [5.029, 0.778, 21.695], [7.78, 9.094, 21.629], [3.822, 7.444, 22.56], [6.639, 3.228, 22.478], [1.152, 11.631, 22.467], [1.107, 7.501, 22.814], [4.046, 3.257, 22.511], [6.904, 11.577, 22.475]]}, "structure_relaxed_in_r2scan": {"lattice_angstrom": [[8.349, 0.0, 0.0], [0.0, 12.523, 0.0], [-2.378, 1.306, 39.27]], "species": ["Sn", "Sn", "Sn", "Sn", "Sn", "Sn", "Rh", "Rh", "Sn", "Sn", "Sn", "Rh", "Rh", "Rh", "Rh", "Rh", "Sn", "Rh", "Rh", "Rh", "Rh", "P", "P", "P", "Rh", "P", "P", "P", "In", "In", "In", "In", "In", "In", "P", "P", "P", "P", "P", "P", "In", "In", "In", "In", "In", "In", "P", "P", "P", "P", "P", "P", "In", "In", "In", "In", "In", "In", "P", "P", "P", "P", "P", "P", "In", "In", "In", "In", "In", "In", "P", "P", "P", "P", "P", "P", "In", "In", "In", "In", "In", "In", "P", "P", "P", "P", "P", "P", "In", "In", "In", "In", "In", "In", "P", "P", "P", "P", "P", "P", "In", "In", "In", "In", "In", "In", "P", "P", "P", "P", "P", "P", "In", "In", "In", "In", "In", "In", "P", "P", "Rh", "Rh", "P", "Sn", "P", "P", "P", "Sn", "Rh", "Rh", "Sn", "Rh", "Rh", "Rh", "Rh", "Rh", "Rh", "Sn", "Sn", "Rh", "Sn", "Rh", "Sn", "Sn", "Sn", "Sn", "Sn", "Sn", "Sn", "Sn", "Sn", "Rh", "Rh", "Rh", "Rh", "Rh", "Rh", "Rh", "Rh", "Rh", "Rh", "Rh", "Rh", "Sn", "Sn", "Sn", "Sn", "Sn", "Sn", "Sn", "Sn", "Sn", "Sn", "Sn", "Sn", "Rh", "Rh", "Rh", "Rh", "Rh", "Rh", "Rh", "Rh", "Rh", "Rh", "Rh", "Rh", "Sn", "Sn", "Sn"], "cartesian_positions_angstrom": [[8.259, 4.434, -16.177], [5.453, 8.604, -15.985], [2.664, 0.25, -15.898], [8.402, 7.62, -15.636], [2.625, 3.312, -15.496], [5.434, 11.856, -15.468], [7.426, 10.323, -14.871], [4.653, 1.797, -14.766], [8.324, 0.362, -14.609], [5.553, 4.2, -14.444], [2.705, 8.307, -13.886], [1.797, 10.817, -14.139], [4.686, 6.61, -14.104], [7.571, 5.773, -14.02], [4.707, 9.941, -13.796], [0.187, 8.396, -13.126], [0.497, 3.671, -13.068], [6.918, 1.908, -12.943], [3.122, 3.485, -12.819], [1.837, 6.053, -12.737], [2.483, 0.744, -12.989], [6.663, 9.58, -12.821], [3.338, 11.215, -12.521], [4.561, 1.719, -12.456], [-0.083, 11.11, -12.254], [4.015, 5.531, -12.162], [8.066, 6.574, -11.939], [0.289, 0.82, -11.806], [5.972, 6.196, -10.439], [2.236, 2.122, -10.5], [1.843, 10.564, -10.471], [6.329, 2.033, -10.37], [2.104, 6.305, -10.182], [6.774, 10.522, -10.197], [6.19, 8.348, -8.958], [6.237, 4.143, -8.907], [2.061, 4.14, -8.846], [2.061, 8.482, -8.902], [6.278, 0.045, -8.787], [2.182, 12.601, -8.873], [4.177, 12.524, -7.34], [4.16, 4.159, -7.374], [4.15, 8.403, -7.403], [0.096, 12.579, -7.388], [-0.032, 4.181, -7.383], [-0.052, 8.344, -7.422], [4.179, 2.095, -5.885], [4.173, 6.285, -5.938], [4.179, 10.44, -5.886], [-0.002, 2.112, -5.891], [-0.007, 6.276, -5.922], [-0.002, 10.448, -5.938], [6.262, 10.436, -4.428], [6.262, 2.087, -4.428], [6.262, 6.262, -4.428], [2.087, 10.436, -4.428], [2.087, 2.087, -4.428], [2.087, 6.262, -4.428], [6.262, 0.0, -2.952], [6.262, 4.174, -2.952], [6.262, 8.349, -2.952], [2.087, 0.0, -2.952], [2.087, 4.174, -2.952], [2.087, 8.349, -2.952], [0.0, 8.349, -1.476], [0.0, 12.524, -1.476], [0.0, 4.174, -1.476], [4.174, 8.349, -1.476], [4.174, 12.524, -1.476], [4.174, 4.174, -1.476], [0.0, 10.436, 0.0], [0.0, 2.087, 0.0], [0.0, 6.262, 0.0], [4.174, 10.436, 0.0], [4.174, 2.087, 0.0], [4.174, 6.262, 0.0], [2.087, 6.262, 1.476], [2.087, 10.436, 1.476], [2.087, 2.087, 1.476], [6.262, 6.262, 1.476], [6.262, 10.436, 1.476], [6.262, 2.087, 1.476], [2.087, 8.349, 2.952], [2.087, 0.0, 2.952], [2.087, 4.174, 2.952], [6.262, 8.349, 2.952], [6.262, 0.0, 2.952], [6.262, 4.174, 2.952], [4.174, 4.174, 4.428], [4.174, 8.349, 4.428], [4.174, 12.524, 4.428], [0.0, 4.174, 4.428], [0.0, 8.349, 4.428], [0.0, 0.0, 4.428], [4.206, 6.265, 5.838], [4.172, 10.438, 5.946], [4.171, 2.06, 5.922], [0.007, 6.26, 5.897], [-0.008, 10.444, 5.912], [-0.006, 2.086, 5.901], [6.276, 1.996, 7.399], [6.238, 6.295, 7.343], [6.281, 10.449, 7.44], [2.062, 2.011, 7.403], [2.151, 6.256, 7.299], [2.057, 10.486, 7.434], [2.247, 4.171, 8.762], [2.097, 8.303, 8.792], [6.171, 4.167, 8.772], [6.403, 8.309, 8.892], [1.922, 12.521, 8.992], [6.279, 12.505, 8.994], [0.016, 4.586, 9.879], [4.22, 8.693, 10.121], [4.103, 0.424, 10.312], [0.158, 7.797, 10.44], [4.246, 4.024, 10.489], [8.233, 12.329, 10.763], [4.013, 10.693, 11.773], [0.219, 9.892, 11.906], [0.554, 5.636, 12.158], [3.948, 2.195, 12.31], [2.819, 6.037, 12.304], [1.416, 3.107, 12.522], [3.472, 8.131, 12.663], [6.079, 1.704, 12.785], [7.02, 4.736, 12.833], [6.128, 7.542, 12.891], [8.176, 1.124, 13.115], [2.174, 9.942, 13.069], [2.461, 0.127, 13.129], [4.852, 5.14, 13.102], [4.884, 9.89, 13.817], [7.801, 9.228, 14.011], [2.246, 5.024, 14.286], [4.834, 0.687, 14.453], [6.593, 3.233, 14.492], [6.814, 11.593, 14.431], [1.052, 7.329, 14.6], [3.813, 7.427, 14.907], [3.918, 3.14, 14.916], [0.986, 11.682, 15.104], [0.295, 1.661, 15.657], [2.99, 9.938, 15.676], [5.801, 5.681, 15.668], [0.202, 4.679, 16.021], [5.819, 8.865, 16.122], [2.967, 0.536, 16.332], [0.216, 9.819, 16.815], [3.008, 5.683, 16.861], [5.871, 1.419, 16.853], [7.782, 7.248, 16.754], [2.191, 3.139, 16.926], [5.038, 11.393, 16.85], [2.187, 8.054, 17.568], [4.972, 3.803, 17.507], [7.784, 12.195, 17.652], [4.972, 7.069, 17.971], [7.775, 2.905, 17.955], [2.183, 11.222, 18.036], [6.598, 9.541, 18.696], [1.038, 5.362, 18.716], [3.844, 1.197, 18.782], [4.0, 9.528, 18.754], [6.788, 5.35, 18.691], [1.222, 1.212, 18.804], [3.064, 3.696, 19.456], [5.836, 12.016, 19.431], [0.263, 7.852, 19.378], [2.976, 6.802, 20.037], [5.854, 2.62, 19.928], [0.28, 10.976, 19.972], [5.817, 7.745, 20.608], [0.304, 3.615, 20.66], [3.063, 11.929, 20.689], [5.003, 5.187, 20.658], [7.815, 1.039, 20.786], [2.247, 9.332, 20.77], [7.829, 6.001, 21.38], [2.197, 1.8, 21.407], [5.002, 10.133, 21.368], [2.23, 5.008, 21.895], [5.033, 0.794, 21.724], [7.806, 9.107, 21.658], [3.824, 7.444, 22.598], [6.638, 3.23, 22.525], [1.122, 11.628, 22.515], [1.157, 7.509, 22.78], [4.054, 3.278, 22.519], [6.894, 11.608, 22.522]]}}, {"contact_face": "(110)", "contact_strains_percent": [-0.8, -6.5], "area_angstrom2": 104.6, "formula": "In49P54Rh49Sn43", "electron_barrier_eV": 0.29, "hole_barrier_eV": 1.04, "interface_energy_J_per_m2": 0.78, "k_mesh": [4, 2, 1], "largest_force_eV_per_angstrom": 0.108, "relaxation_settled": true, "thickest_mixed_layer_angstrom": 1.0, "contact_atoms": 92, "contact_atoms_over_3.6_angstrom_from_the_semiconductors": 53, "structure_from_the_learned_potential": {"lattice_angstrom": [[8.349, 0.0, 0.0], [0.0, 12.523, 0.0], [-3.261, -5.936, 39.873]], "species": ["Sn", "Sn", "Sn", "Sn", "Sn", "Sn", "Rh", "Rh", "Rh", "Sn", "Sn", "Sn", "Rh", "Rh", "Sn", "Rh", "Rh", "Rh", "P", "P", "Sn", "Rh", "In", "Sn", "Rh", "Rh", "Rh", "P", "P", "P", "P", "In", "In", "In", "In", "In", "In", "P", "P", "P", "P", "P", "P", "In", "In", "In", "In", "In", "In", "P", "P", "P", "P", "P", "P", "In", "In", "In", "In", "In", "In", "P", "P", "P", "P", "P", "P", "In", "In", "In", "In", "In", "In", "P", "P", "P", "P", "P", "P", "In", "In", "In", "In", "In", "In", "P", "P", "P", "P", "P", "P", "In", "In", "In", "In", "In", "In", "P", "P", "P", "P", "P", "P", "In", "In", "In", "In", "In", "In", "P", "P", "P", "P", "P", "P", "In", "In", "In", "In", "In", "In", "P", "P", "Sn", "Rh", "Rh", "P", "P", "Sn", "P", "P", "Sn", "Rh", "Sn", "Rh", "Rh", "Rh", "Rh", "Rh", "Rh", "Rh", "Rh", "Rh", "Rh", "Sn", "Sn", "Sn", "Sn", "Sn", "Sn", "Sn", "Sn", "Sn", "Sn", "Sn", "Sn", "Rh", "Rh", "Rh", "Rh", "Rh", "Rh", "Rh", "Rh", "Rh", "Rh", "Rh", "Rh", "Sn", "Sn", "Sn", "Sn", "Sn", "Sn", "Sn", "Sn", "Sn", "Sn", "Sn", "Sn", "Rh", "Rh", "Rh", "Rh", "Rh", "Rh", "Rh", "Rh", "Rh", "Rh", "Rh", "Rh", "Sn", "Sn", "Sn"], "cartesian_positions_angstrom": [[2.762, 6.102, -16.507], [8.264, 1.847, -16.438], [5.527, 10.281, -16.172], [2.743, 2.929, -16.076], [8.352, 11.322, -15.834], [5.518, 7.204, -15.783], [2.064, 0.47, -15.382], [7.616, 8.865, -15.198], [4.757, 4.697, -15.208], [1.918, 8.712, -15.024], [4.767, 0.533, -15.0], [7.417, 4.753, -14.997], [3.632, 10.729, -14.239], [0.726, 2.93, -14.183], [2.252, 4.95, -13.677], [3.72, 2.505, -13.618], [6.775, 6.772, -13.352], [0.838, 10.614, -13.25], [5.17, 4.187, -13.014], [7.931, 8.72, -12.916], [4.113, 8.444, -12.902], [6.13, 10.088, -12.934], [7.243, 12.434, -12.845], [1.724, 0.719, -12.862], [1.286, 7.201, -12.761], [6.416, 2.36, -12.685], [4.154, 6.012, -12.309], [4.23, 11.44, -12.103], [8.364, 3.432, -12.031], [4.394, 1.243, -11.78], [8.148, 5.698, -11.712], [1.973, 10.551, -10.727], [5.937, 6.195, -10.375], [2.366, 6.332, -10.371], [6.225, 10.34, -10.338], [1.97, 2.157, -10.32], [6.28, 2.07, -10.083], [2.119, 8.495, -9.009], [2.03, 12.493, -8.921], [2.121, 4.248, -8.854], [6.257, 8.28, -8.875], [6.324, 12.405, -8.811], [6.225, 4.19, -8.751], [4.123, 12.5, -7.429], [4.14, 4.163, -7.296], [4.138, 8.397, -7.415], [0.055, 12.48, -7.317], [0.025, 4.195, -7.371], [0.06, 8.354, -7.467], [4.169, 2.042, -5.906], [4.166, 6.302, -5.916], [4.173, 10.448, -5.91], [0.005, 2.085, -5.911], [0.013, 6.294, -5.929], [0.007, 10.385, -5.899], [6.262, 10.436, -4.428], [6.262, 2.087, -4.428], [6.262, 6.262, -4.428], [2.087, 10.436, -4.428], [2.087, 2.087, -4.428], [2.087, 6.262, -4.428], [6.262, 0.0, -2.952], [6.262, 4.174, -2.952], [6.262, 8.349, -2.952], [2.087, 0.0, -2.952], [2.087, 4.174, -2.952], [2.087, 8.349, -2.952], [0.0, 8.349, -1.476], [0.0, 12.524, -1.476], [0.0, 4.174, -1.476], [4.174, 8.349, -1.476], [4.174, 12.524, -1.476], [4.174, 4.174, -1.476], [0.0, 10.436, 0.0], [0.0, 2.087, 0.0], [0.0, 6.262, 0.0], [4.174, 10.436, 0.0], [4.174, 2.087, 0.0], [4.174, 6.262, 0.0], [2.087, 6.262, 1.476], [2.087, 10.436, 1.476], [2.087, 2.087, 1.476], [6.262, 6.262, 1.476], [6.262, 10.436, 1.476], [6.262, 2.087, 1.476], [2.087, 8.349, 2.952], [2.087, 0.0, 2.952], [2.087, 4.174, 2.952], [6.262, 8.349, 2.952], [6.262, 0.0, 2.952], [6.262, 4.174, 2.952], [4.174, 4.174, 4.428], [4.174, 8.349, 4.428], [4.174, 12.524, 4.428], [0.0, 4.174, 4.428], [0.0, 8.349, 4.428], [0.0, 0.0, 4.428], [4.202, 6.26, 5.88], [4.098, 10.446, 5.94], [4.127, 2.084, 5.901], [0.054, 6.27, 5.924], [0.007, 10.435, 5.934], [0.038, 2.076, 5.896], [6.254, 2.029, 7.265], [6.275, 6.322, 7.346], [6.23, 10.426, 7.34], [2.08, 2.068, 7.442], [2.167, 6.266, 7.395], [2.037, 10.409, 7.516], [6.447, 4.132, 8.671], [6.113, 12.512, 8.805], [6.172, 8.399, 8.844], [2.258, 4.17, 8.934], [2.141, 8.276, 8.997], [1.89, 0.03, 9.035], [0.103, 4.691, 10.178], [8.257, 8.004, 10.291], [8.034, 0.684, 10.323], [4.492, 4.074, 10.265], [4.071, 0.186, 10.4], [4.218, 8.264, 10.626], [5.44, 6.2, 11.685], [4.654, 2.144, 11.958], [1.784, 10.141, 12.049], [7.697, 6.132, 12.177], [6.974, 1.702, 12.534], [4.553, 11.276, 12.56], [7.72, 3.832, 12.92], [6.866, 8.797, 12.905], [1.702, 7.039, 12.959], [6.597, 11.992, 13.045], [1.135, 0.816, 13.132], [4.233, 9.193, 13.2], [3.94, 4.829, 13.296], [1.348, 4.848, 13.546], [3.121, 2.368, 13.805], [0.011, 10.793, 13.978], [5.697, 6.604, 14.103], [3.061, 11.802, 14.239], [5.978, 3.559, 14.492], [0.227, 7.688, 14.57], [2.935, 6.883, 15.009], [0.253, 2.564, 15.0], [5.779, 11.151, 15.138], [5.04, 1.143, 14.99], [2.174, 9.466, 15.111], [7.744, 5.339, 15.303], [4.968, 8.517, 15.802], [7.815, 0.156, 15.912], [2.185, 4.207, 15.944], [2.251, 1.166, 16.289], [7.719, 9.568, 16.36], [4.931, 5.356, 16.399], [1.25, 7.098, 17.088], [4.027, 11.273, 17.082], [6.835, 2.873, 17.066], [6.933, 7.096, 17.122], [1.436, 11.223, 17.031], [4.214, 2.848, 17.072], [5.851, 0.445, 17.87], [0.269, 4.615, 17.852], [3.074, 8.798, 17.834], [5.847, 9.77, 18.239], [0.336, 1.411, 18.245], [3.056, 5.576, 18.256], [0.28, 8.976, 18.88], [3.065, 0.614, 18.879], [5.824, 4.773, 18.924], [7.8, 11.55, 18.95], [2.235, 3.189, 18.998], [4.994, 7.36, 18.974], [2.244, 10.608, 19.647], [5.012, 2.255, 19.686], [7.8, 6.416, 19.654], [5.003, 11.65, 20.187], [7.8, 3.291, 20.186], [2.245, 7.45, 20.146], [6.817, 9.161, 20.823], [1.297, 0.831, 20.878], [4.054, 4.972, 20.934], [4.219, 9.154, 20.865], [7.016, 0.813, 20.849], [1.448, 4.97, 20.89], [3.065, 2.563, 21.702], [5.877, 6.691, 21.602], [0.293, 10.878, 21.568], [3.088, 11.858, 22.08], [5.91, 3.486, 22.062], [0.332, 7.675, 21.929], [5.823, 11.061, 22.737], [0.327, 2.723, 22.791], [3.062, 6.843, 22.763], [5.019, 1.116, 22.756], [7.868, 5.275, 22.75], [2.262, 9.465, 22.728]]}, "structure_relaxed_in_r2scan": {"lattice_angstrom": [[8.349, 0.0, 0.0], [0.0, 12.523, 0.0], [-3.301, -5.942, 39.907]], "species": ["Sn", "Sn", "Sn", "Sn", "Sn", "Sn", "Rh", "Rh", "Rh", "Sn", "Sn", "Sn", "Rh", "Rh", "Sn", "Rh", "Rh", "Rh", "P", "P", "Sn", "Rh", "In", "Sn", "Rh", "Rh", "Rh", "P", "P", "P", "P", "In", "In", "In", "In", "In", "In", "P", "P", "P", "P", "P", "P", "In", "In", "In", "In", "In", "In", "P", "P", "P", "P", "P", "P", "In", "In", "In", "In", "In", "In", "P", "P", "P", "P", "P", "P", "In", "In", "In", "In", "In", "In", "P", "P", "P", "P", "P", "P", "In", "In", "In", "In", "In", "In", "P", "P", "P", "P", "P", "P", "In", "In", "In", "In", "In", "In", "P", "P", "P", "P", "P", "P", "In", "In", "In", "In", "In", "In", "P", "P", "P", "P", "P", "P", "In", "In", "In", "In", "In", "In", "P", "P", "Sn", "Rh", "Rh", "P", "P", "Sn", "P", "P", "Sn", "Rh", "Sn", "Rh", "Rh", "Rh", "Rh", "Rh", "Rh", "Rh", "Rh", "Rh", "Rh", "Sn", "Sn", "Sn", "Sn", "Sn", "Sn", "Sn", "Sn", "Sn", "Sn", "Sn", "Sn", "Rh", "Rh", "Rh", "Rh", "Rh", "Rh", "Rh", "Rh", "Rh", "Rh", "Rh", "Rh", "Sn", "Sn", "Sn", "Sn", "Sn", "Sn", "Sn", "Sn", "Sn", "Sn", "Sn", "Sn", "Rh", "Rh", "Rh", "Rh", "Rh", "Rh", "Rh", "Rh", "Rh", "Rh", "Rh", "Rh", "Sn", "Sn", "Sn"], "cartesian_positions_angstrom": [[2.822, 6.102, -16.528], [8.311, 1.853, -16.461], [5.57, 10.293, -16.238], [2.762, 2.917, -16.099], [8.373, 11.336, -15.868], [5.544, 7.202, -15.816], [2.074, 0.468, -15.367], [7.647, 8.904, -15.186], [4.785, 4.682, -15.172], [1.947, 8.748, -14.989], [4.792, 0.539, -15.036], [7.41, 4.736, -14.96], [3.682, 10.732, -14.242], [0.708, 2.91, -14.153], [2.267, 4.926, -13.748], [3.7, 2.465, -13.638], [6.745, 6.815, -13.39], [0.837, 10.685, -13.286], [5.048, 4.157, -12.932], [7.979, 8.738, -12.923], [4.222, 8.454, -12.948], [6.201, 10.127, -12.934], [7.25, 12.494, -12.877], [1.723, 0.738, -12.833], [1.235, 7.122, -12.808], [6.405, 2.396, -12.705], [4.106, 6.043, -12.31], [4.301, 11.417, -12.097], [8.338, 3.459, -12.017], [4.425, 1.24, -11.778], [8.084, 5.698, -11.755], [1.978, 10.574, -10.76], [5.934, 6.191, -10.394], [2.281, 6.338, -10.4], [6.215, 10.332, -10.327], [1.929, 2.126, -10.3], [6.278, 2.099, -10.094], [2.107, 8.503, -9.014], [2.046, 12.478, -8.892], [2.122, 4.238, -8.871], [6.242, 8.27, -8.862], [6.338, 12.424, -8.814], [6.207, 4.206, -8.739], [4.143, 12.495, -7.431], [4.126, 4.16, -7.295], [4.119, 8.391, -7.417], [0.058, 12.474, -7.312], [0.028, 4.194, -7.384], [0.059, 8.348, -7.465], [4.168, 2.04, -5.898], [4.162, 6.301, -5.904], [4.175, 10.444, -5.902], [0.003, 2.09, -5.907], [0.013, 6.286, -5.923], [0.002, 10.38, -5.888], [6.262, 10.436, -4.428], [6.262, 2.087, -4.428], [6.262, 6.262, -4.428], [2.087, 10.436, -4.428], [2.087, 2.087, -4.428], [2.087, 6.262, -4.428], [6.262, 0.0, -2.952], [6.262, 4.174, -2.952], [6.262, 8.349, -2.952], [2.087, 0.0, -2.952], [2.087, 4.174, -2.952], [2.087, 8.349, -2.952], [0.0, 8.349, -1.476], [0.0, 12.524, -1.476], [0.0, 4.174, -1.476], [4.174, 8.349, -1.476], [4.174, 12.524, -1.476], [4.174, 4.174, -1.476], [0.0, 10.436, 0.0], [0.0, 2.087, 0.0], [0.0, 6.262, 0.0], [4.174, 10.436, 0.0], [4.174, 2.087, 0.0], [4.174, 6.262, 0.0], [2.087, 6.262, 1.476], [2.087, 10.436, 1.476], [2.087, 2.087, 1.476], [6.262, 6.262, 1.476], [6.262, 10.436, 1.476], [6.262, 2.087, 1.476], [2.087, 8.349, 2.952], [2.087, 0.0, 2.952], [2.087, 4.174, 2.952], [6.262, 8.349, 2.952], [6.262, 0.0, 2.952], [6.262, 4.174, 2.952], [4.174, 4.174, 4.428], [4.174, 8.349, 4.428], [4.174, 12.524, 4.428], [0.0, 4.174, 4.428], [0.0, 8.349, 4.428], [0.0, 0.0, 4.428], [4.207, 6.257, 5.877], [4.102, 10.444, 5.93], [4.132, 2.085, 5.891], [0.061, 6.271, 5.918], [0.016, 10.436, 5.918], [0.047, 2.08, 5.89], [6.26, 2.033, 7.261], [6.284, 6.322, 7.346], [6.243, 10.418, 7.32], [2.092, 2.068, 7.442], [2.175, 6.263, 7.4], [2.04, 10.418, 7.509], [6.46, 4.135, 8.667], [6.144, 12.506, 8.781], [6.192, 8.404, 8.84], [2.268, 4.172, 8.939], [2.161, 8.287, 8.974], [1.899, 0.034, 9.02], [0.108, 4.655, 10.205], [8.292, 7.928, 10.248], [8.039, 0.701, 10.33], [4.506, 4.079, 10.255], [4.095, 0.141, 10.336], [4.236, 8.294, 10.622], [5.404, 6.206, 11.682], [4.668, 2.107, 11.867], [1.768, 10.158, 12.093], [7.654, 6.149, 12.173], [6.961, 1.708, 12.532], [4.554, 11.229, 12.464], [7.704, 3.826, 12.942], [6.884, 8.816, 12.903], [1.7, 7.073, 12.944], [6.562, 11.99, 13.088], [1.102, 0.788, 13.143], [4.263, 9.188, 13.221], [3.911, 4.833, 13.299], [1.328, 4.892, 13.526], [3.141, 2.357, 13.597], [-0.019, 10.801, 14.026], [5.685, 6.598, 14.096], [3.073, 11.775, 14.155], [5.942, 3.57, 14.484], [0.228, 7.674, 14.566], [2.94, 6.885, 14.988], [0.252, 2.581, 14.995], [5.769, 11.215, 15.171], [4.979, 1.184, 15.001], [2.177, 9.476, 15.125], [7.729, 5.327, 15.323], [4.964, 8.518, 15.826], [7.803, 0.181, 15.933], [2.184, 4.211, 15.942], [2.245, 1.181, 16.294], [7.729, 9.576, 16.378], [4.915, 5.38, 16.419], [1.265, 7.086, 17.086], [4.027, 11.282, 17.116], [6.821, 2.874, 17.074], [6.957, 7.097, 17.124], [1.453, 11.238, 17.02], [4.217, 2.853, 17.085], [5.841, 0.45, 17.947], [0.256, 4.596, 17.866], [3.051, 8.789, 17.881], [5.832, 9.742, 18.217], [0.323, 1.403, 18.247], [3.043, 5.568, 18.284], [0.268, 8.999, 18.874], [3.063, 0.647, 18.885], [5.826, 4.792, 18.909], [7.788, 11.553, 18.968], [2.22, 3.196, 19.02], [4.99, 7.364, 18.987], [2.245, 10.616, 19.656], [5.018, 2.267, 19.716], [7.812, 6.412, 19.662], [5.003, 11.659, 20.245], [7.798, 3.307, 20.222], [2.248, 7.47, 20.187], [6.818, 9.15, 20.824], [1.294, 0.83, 20.885], [4.062, 4.967, 20.934], [4.237, 9.18, 20.9], [7.017, 0.823, 20.886], [1.464, 4.98, 20.949], [3.06, 2.546, 21.706], [5.872, 6.674, 21.622], [0.282, 10.866, 21.568], [3.069, 11.852, 22.105], [5.898, 3.475, 22.097], [0.32, 7.662, 21.942], [5.8, 11.086, 22.843], [0.3, 2.73, 22.841], [3.051, 6.874, 22.793], [5.009, 1.123, 22.81], [7.851, 5.279, 22.784], [2.248, 9.476, 22.763]]}}], "notes_on_the_results": {"notes": ["in cells 1 and 2 the two interfaces together are rich in the semiconductor's anions, as the search could choose among a face's endings and add atoms; a real contact with fewer to draw on could have another barrier", "the search could add or remove atoms at the chemical potentials given, as if from a reservoir, and the interface energy includes what that gained; had the two crystals been their only source, with pure elements left over, the same cells would give 1.18 J/m², or less if those elements reacted in turn"]}, "run_times": ["structure search with the learned potential PET-MAD, 2 runs (190 to 195 atoms): 973 to 986 s each on 16 vCPUs (AMD EPYC).", "r²SCAN relaxation in our DFT code (190 atoms): 448 s on 16 vCPUs (AMD EPYC).", "r²SCAN single point in our DFT code (190 atoms): 630 s on 60 vCPUs (Intel Xeon).", "r²SCAN relaxation in our DFT code (195 atoms): 237 s on 60 vCPUs (AMD EPYC).", "r²SCAN single point in our DFT code (195 atoms): 107 s on 60 vCPUs (AMD EPYC)."]}